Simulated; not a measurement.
{"formula": "Ca3Ni6PdB2", "space_group": "R-3m", "property": "relaxed structure and formation energy", "method": {"name": "r²SCAN", "program": "dft", "known_error": "On alloys and other crystals with few anions or none in our tests, it missed measured formation enthalpies by 0.05 eV per atom and volumes by 1.5% on average. Its competing phases and elements may have used any of our builds. Put on one zero, their energies agreed within 0.13 meV per atom in nine of ten, but about one magnetic run in fifty ended in another state."}, "notes": ["A learned potential took the relaxation's first steps, and DFT finished it. No distortion of lower symmetry was looked for, except any that an order of spins or orbitals brings, so the crystal may be unstable against one.", "The hull is built from a list of measured and predicted phases of these elements, in the same method. Most of those were relaxed by a learned potential and then loosely by DFT, which in a few left the potential's cell as it was.", "In our tests the cohesive energies of 22 transition metals missed by 0.4 eV per atom on average, and a compound carries its elements' errors in proportion.", "The states at the Fermi level are averaged over about 0.1 eV.", "A label such as Ca1 counts that element's sites, in the structure's order.", "Our list of phases has no other structure of this formula, so none was compared."], "values": {"formation_energy_eV_per_atom": -0.409, "energy_above_hull_meV_per_atom": 0, "cohesive_energy_eV_per_atom": 4.63, "band_gap_eV": 0.0, "states_at_fermi_level_per_eV_per_atom": 0.2, "unenhanced_sommerfeld_coefficient_mJ_per_K2_per_mol_of_atoms": 0.47, "density_g_per_cm3": 6.09, "volume_Å3_per_atom": 13.65, "magnetic_order": "none", "dimensions_of_bonding": 3, "is_polar": false, "nearest_neighbours_Å": {"Ni–B": 1.99, "Ni–Pd": 2.69, "Ca–Ni": 2.89, "Ca–Pd": 3.0}, "neighbours": {"Ca1": "12 Ni at 2.89 Å, 6 B at 2.96 Å and 2 Ca at 3.11 Å", "Ca2": "3 Pd at 3.00 Å, 9 Ni (6 at 3.10 and 3 at 3.14 Å) and 4 Ca (1 at 3.11 and 3 at 3.12 Å)", "Ni": "2 B at 1.99 and 2.01 Å (95° apart), 5 Ni (2 at 2.52, 2 at 2.60 and 1 at 2.70 Å), 1 Pd at 2.69 Å and 5 Ca (2 at 2.89, 2 at 3.10 and 1 at 3.14 Å)", "Pd": "6 Ni at 2.69 Å and 6 Ca at 3.00 Å [icosahedron]", "B": "6 Ni (3 at 1.99 and 3 at 2.01 Å) and 3 Ca at 2.96 Å"}, "lowest_mixture_of_other_formulas": [{"formula": "Ca3Ni7B2", "space_group": "R-3m", "share_of_atoms": 0.588, "formation_energy_eV_per_atom": -0.316, "structure_is_from": "the Materials Project"}, {"formula": "CaNi12B6", "space_group": "R-3m", "share_of_atoms": 0.186, "formation_energy_eV_per_atom": -0.36, "structure_is_from": "the Materials Project"}, {"formula": "CaPd", "space_group": "Cmcm", "share_of_atoms": 0.167, "formation_energy_eV_per_atom": -0.67, "structure_is_by_analogy": true}, {"formula": "CaNi4B", "space_group": "P6/mmm", "share_of_atoms": 0.059, "formation_energy_eV_per_atom": -0.279, "structure_is_from": "the Materials Project"}], "energy_above_that_mixture_meV_per_atom": -28}, "structure": {"cell": {"a": 5.12, "c": 21.647}, "sites": [["Ca", "3a", 0, 0, 0], ["Ca", "6c", 0, 0, 0.1435], ["Ni", "18h", 0.1642, 0.8358, 0.3957], ["Pd", "3b", 0, 0, 0.5], ["B", "6c", 0, 0, 0.3314]], "relaxed_in": "r²SCAN", "before_relaxation": {"source": "a calculated one from the Open Quantum Materials Database", "space_group": "R-3m", "cell": {"a": 5.17, "c": 21.831}, "sites": [["Ca", "3a", 0, 0, 0], ["Ca", "6c", 0, 0, 0.1442], ["Ni", "18h", 0.1644, 0.8356, 0.3959], ["Pd", "3b", 0, 0, 0.5], ["B", "6c", 0, 0, 0.3315]]}}, "notes_on_the_results": {"notes": ["The formation energy is relative to fcc Ca, ferromagnetic fcc Ni, fcc Pd (ferromagnetic in r²SCAN, unlike the real metal; the moments lower that metal by about 10 meV per Pd atom) and α-rhombohedral B.", "The relaxed crystal is itself among the listed phases, one from OQMD.", "No lower state came from starting with parallel spins."]}, "run_times": {"relaxation_and_ground_state": ["The learned potential PET-OMat, first guess at the structure, which DFT may not use (12 atoms): 9 s on 4 vCPUs (AMD EPYC).", "r²SCAN single point, 5 runs (12 atoms): from 11 s (196 k-points, light settings) to 25 s (675 k-points) on 4 vCPUs (AMD EPYC), summing to 84 s.", "r²SCAN relaxation (12 atoms, 256 k-points, 5 steps): 9 s on 16 vCPUs (AMD EPYC).", "r²SCAN single point with band energies (12 atoms, 320 k-points, bands at 150 k-points): 13 s on 16 vCPUs (AMD EPYC).", "Together these used 12 vCPU-minutes."]}}